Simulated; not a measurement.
{"formula": "MnV3(PO4)4", "space_group": "Pm", "property": "band gap and magnetic moments under pressure", "method": {"name": "r²SCAN+U (U = 1.7 eV on Mn and 1 eV on V), from cells of slightly less and more volume with the shape and atoms relaxed, at 0 K", "program": "dft", "known_error": "In our tests of r²SCAN on nine mostly stiff crystals without moments, the gap's dE/d ln V was on average 1.0 eV from the measured one and its dE/dP 7 meV per GPa, though a soft crystal's error per GPa can be many times that, and those tests say nothing of a magnet's slopes."}, "notes": ["The remaining notes are on the crystal's structure and ground state.", "In our tests on oxides, the gap in r²SCAN with a U missed measured ones by 0.5 eV on average, and was about as often too wide as too narrow.", "r²SCAN+U can choose the wrong magnetic order, or give one to a crystal that really has none."], "caution": "Some of these results are doubtful; see the notes after them.", "values": {"gap_slope_with_pressure_meV_per_GPa": -17.4, "gap_slope_with_log_volume_eV": 1.14, "least_direct_gap_slope_with_log_volume_eV": 0.6, "log_moment_slope_with_log_volume": 0.06, "hydrostatic_bulk_modulus_GPa": 65.2}, "structure": {"cell": {"a": 4.837, "b": 5.797, "c": 9.898, "beta": 90.77}, "sites": [["Mn", "1a", 0.0215, 0, -0.0006], ["V", "1a", 0.4383, 0, 0.5063], ["V", "1b", 0.5278, 0.5, 0.0552], ["V", "1b", 0.9392, 0.5, 0.5426], ["P", "1a", 0.5453, 0, 0.1873], ["P", "1a", 0.8716, 0, 0.6788], ["P", "1b", 0.0928, 0.5, 0.8735], ["P", "1b", 0.3668, 0.5, 0.3675], ["O", "1a", 0.178, 0, 0.6502], ["O", "1a", 0.2375, 0, 0.1711], ["O", "1a", 0.6307, 0, 0.3347], ["O", "1a", 0.811, 0, 0.8265], ["O", "1b", 0.1189, 0.5, 0.7213], ["O", "1b", 0.3002, 0.5, 0.2166], ["O", "1b", 0.6751, 0.5, 0.3937], ["O", "1b", 0.7877, 0.5, 0.9091], ["O", "2c", 0.2548, 0.2996, 0.9445], ["O", "2c", 0.2206, 0.2949, 0.4413], ["O", "2c", 0.6835, 0.211, 0.1122], ["O", "2c", 0.7229, 0.2058, 0.6031]], "relaxed_in": "r²SCAN+U (U = 1.7 eV on Mn and 1 eV on V)", "starting_structure": "a calculated one from the Materials Project"}, "ground_state": {"method": "r²SCAN+U", "program": "dft", "energy_above_hull_meV_per_atom": 44, "band_gap_eV": 0.14, "magnetic_order": "ferromagnetic"}, "notes_on_the_results": {"notes": ["With 1% less and more volume (steps of 0.01 in ln V), and the shape and atoms relaxed, in the same magnetic order, the pressure changes by +0.66 and −0.64 GPa, which is a bulk modulus of 65.2 GPa. Each 1% of volume changes a by 0.34%, b by 0.37% and c by 0.29%, and the angles too.", "The r²SCAN+U gap changes by −11 meV when squeezed and by +12 meV when stretched, so dE/d ln V is 1.14 eV and dE/dP is −17.4 meV per GPa.", "The least direct gap changes by −5 meV when squeezed and by +7 meV when stretched, so its dE/d ln V is 0.60 eV and its dE/dP is −9.2 meV per GPa.", "The integral of the spin density's size, which is 0.44 μB per atom, changes by −0.06% when squeezed and by +0.06% when stretched, so d ln m/d ln V is 0.06. The net moment doesn't change.", "A slope of under 1 eV in the volume is within the method's error, so even its sign is unsure."]}, "run_times": {"this_property": ["r²SCAN+U relaxation in a fixed cell, 7 runs (24 atoms, 144 k-points, spin-polarised): from 52 s (1 step) to 2.5 min (7 steps) on 16 vCPUs (AMD EPYC), summing to 13 min.", "r²SCAN+U single point with band energies, 3 runs (24 atoms, 144 k-points, spin-polarised): from 61 s (bands at 122 k-points) to 82 s (bands at 164 k-points) on 16 vCPUs (AMD EPYC), summing to 3.5 min.", "Together these used 4.5 vCPU-hours."]}}